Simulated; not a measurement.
{"formula": "Fe2B", "space_group": "Fddd", "property": "orbital make-up of the electronic states", "method": {"name": "r²SCAN, with Löwdin's projections of the states", "program": "our DFT code", "known_error": "In our tests on 61 crystals, our DFT code and VASP agreed within 0.05 eV on a centre and 1 point on a share nine times in ten, but another choice of orbitals often changes a share by 10 to 60% of itself, and typically moves a centre by 0.1 eV, or by 0.3 for an early metal's d and 0.7 for a metal's p."}, "notes": ["Our DFT code projects the states on free atoms' orbitals, made orthogonal by Löwdin's method, and our own script averages over energy, so counts and shares are approximate.", "A shell's centre is the mean energy of the middle 80% of its filled states, over all its element's atoms, and its marks are the means around their 10% and 90% points. Its count includes its share of the bonds, so a formally empty shell has one too.", "Energies are from the Fermi level, and states are counted down to −12 eV, or −17 for B 2p. A shell may have gaps between its marks, so its centre is a mean and needn't be a level. Weight in a distant band can pull a mark far out, and the centre too.", "Densities of states are of both spins, and are converged to about 5%, except beside narrow peaks and in dips. Those at the Fermi level are averaged over about 0.1 eV, so beside a steep edge they take in its tail.", "The rest of the states lies in shells that aren't named, such as most elements' outer s, or in no orbital, as between the atoms. Most metals' empty p shells aren't projected on, so their neighbours' counts and shares take in part of that weight.", "The remaining notes are on the crystal's structure and ground state.", "r²SCAN puts the magnetic metals Cr, Fe and Co too low in energy beside many of their compounds, so one that has been made can seem unstable, most of all where that element is among its competing phases.", "r²SCAN can give a metal moments that are too large, or that the real one lacks, and can choose the wrong order."], "values": {"filled_shells": {"Fe 3d": {"electrons_per_atom": 6.7, "centre_eV": -2.94, "lower_mark_eV": -5.3, "upper_mark_eV": -1.0}, "B 2p": {"electrons_per_atom": 2.8, "centre_eV": -5.04, "lower_mark_eV": -8.8, "upper_mark_eV": -1.8}}, "states_at_the_fermi_level_per_eV_per_atom": 0.53, "mean_states_per_eV_per_atom_in_ranges_from_the_fermi_level": {"−1.5 to 0 eV": 0.59, "−0.3 to 0 eV": 0.48, "0 to 0.3 eV": 0.48, "0 to 1.5 eV": 0.58}, "shares_at_the_fermi_level_percent": {"Fe 3d": 85, "B 2p": 9, "the rest": 6}, "states_at_the_fermi_level_per_eV_per_atom_of_its_element": {"Fe 3d": 0.68, "B 2p": 0.14}}, "structure": {"origin_choice": 2, "cell": {"a": 4.178, "b": 7.263, "c": 14.507}, "sites": [["Fe", "16f", 0.125, 0.2912, 0.125], ["Fe", "16g", 0.125, 0.125, 0.5418], ["B", "16g", 0.125, 0.125, -0.0001]], "relaxed_in": "r²SCAN", "starting_structure": "a calculated one from the Alexandria database"}, "ground_state": {"method": "r²SCAN", "program": "our DFT code", "energy_above_hull_meV_per_atom": 6, "magnetic_order": "ferromagnetic"}, "notes_on_the_results": {"notes": ["Within 1.5 eV of the Fermi level the density of states, per eV and atom and averaged over about 0.1 eV, is highest (1.14) at the lower end of that range. Within 1.5 eV of the Fermi level it is lowest (0.42) at +0.30 eV.", "The remaining notes are on the crystal's structure and ground state.", "The crystal lies 6 meV per atom above another structure of this formula, a measured one (COD 1511153) in space group I4/mcm."]}, "run_times": {"this_property": ["Our DFT code, r²SCAN single point with density of states (12 atoms, 10×10×10 k-mesh, 19×19×19 k-mesh for the density of states, spin-polarised): 75 s on 16 vCPUs (AMD EPYC)."]}}